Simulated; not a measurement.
{"formula": "MgCd4Te5", "space_group": "I-4m2", "property": "effective masses", "method": {"name": "r²SCAN+rVV10 without spin–orbit coupling or phonons, as the bare bands' conductivity masses, averaged over each edge's carriers at 300 K", "program": "The DFT code and BoltzTraP2 26.3.1", "known_error": "In our tests against HSE06 with spin–orbit coupling, r²SCAN's mean masses were 8% off for the electrons of 12 semiconductors and 13% off for the holes of nine, which were mostly too light."}, "notes": ["A carrier's mass is the harmonic mean over directions.", "The distance to the next band is the least at one k-point, among the states within 0.1 eV of the edge.", "Spin–orbit coupling on its heavy atoms can change the masses markedly.", "Spin–orbit coupling splits a degenerate valence top, and can make the holes' density-of-states mass lighter.", "The remaining notes are on the crystal's structure and ground state.", "The gap in r²SCAN+rVV10 is typically 20 to 30% too narrow, by our tests.", "With spin–orbit coupling a gap in r²SCAN+rVV10 is usually too narrow, so it needn't be nearer the real one than the gap without."], "structure": {"cell": {"a": 4.602, "c": 32.477}, "sites": [["Mg", "2a", 0, 0, 0], ["Cd", "4e", 0, 0, 0.1997], ["Cd", "4e", 0, 0, 0.4009], ["Te", "2c", 0, 0.5, 0.25], ["Te", "4f", 0, 0.5, 0.0484], ["Te", "4f", 0, 0.5, 0.6494]], "relaxed_in": "r²SCAN+rVV10", "starting_structure": "a calculated one, made by putting other elements into a structure from the Materials Project or the Crystallography Open Database and relaxing it with the learned potential PET-OMat"}, "values": {"electron_mass_mₑ": 0.13, "electron_masses_by_direction_mₑ": {"in the ab plane": 0.12, "along c": 0.13}, "electron_density_of_states_mass_mₑ": 0.12, "effective_density_of_conduction_states_at_300_K_per_cm3": 1e+18, "conduction_bottom_at": "Γ", "distance_to_the_next_conduction_band_eV": 1.26, "hole_mass_mₑ": 0.69, "hole_masses_by_direction_mₑ": {"in the ab plane": 0.63, "along c": 0.83}, "hole_density_of_states_mass_mₑ": 1.6, "effective_density_of_valence_states_at_300_K_per_cm3": 5.1e+19, "valence_top_at": "Γ", "distance_to_the_next_valence_band_eV": 0.0}, "ground_state": {"method": "r²SCAN+rVV10", "program": "dft", "energy_above_hull_meV_per_atom": 1, "magnetic_order": "none"}, "notes_on_the_results": {"notes": ["Two bands meet at the valence top."]}, "run_times": {"this_property": ["r²SCAN+rVV10 single point with band energies (10 atoms, 25 k-points, bands at 30 k-points): 11 s on 4 vCPUs (AMD EPYC).", "r²SCAN+rVV10 single point with band energies, 5 runs (10 atoms, 25 k-points): from 13 s (bands at 74 k-points) to 31 s (bands at 320 k-points) on 16 vCPUs (AMD EPYC), summing to 97 s.", "BoltzTraP2, band interpolation and Boltzmann transport (10 atoms, 6 bands, 300 irreducible k-points): 16 s on 4 vCPUs (AMD EPYC).", "Together these used 28 vCPU-minutes."]}}